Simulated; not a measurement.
{"formula": "BaNi(SeO3)2", "space_group": "C2/c", "property": "lattice thermal conductivity", "of": {"temperature_K": 300}, "method": {"name": "the phonons' Boltzmann equation with three-phonon, four-phonon and isotope scattering but none by spins, and wave-like tunnelling between branches, on forces from r²SCAN+U", "program": "The DFT code, phono3py 4.13 and FourPhonon 1.3, with our own scripts for the force constants", "known_error": "In our test of r²SCAN near 300 K on 7 crystals with such strongly damped phonons, it was typically a factor of 1.4 from the measured value, and mostly too low. None of those was a metal or a magnet, or held hydrogen."}, "notes": ["The crystal is taken as perfectly ordered, and any mixing of its elements on one kind of site, as in a solid solution, would usually lower the conductivity, and greatly if their masses differ widely.", "The conductivity is a mean over directions, for the perfect lattice as it is at 0 K, whether or not that survives to this temperature.", "The force constants were fitted to the forces in 70 randomly displaced supercells, with Born charges found by perturbation theory with PBEsol+U, on the crystal as relaxed in that, with a U of 6.2 eV on Ni.", "The forces are those of the ferromagnetic state that was calculated, at 0 K. Heat that the spins carry is left out, and so is their scattering of phonons. That scattering would lower the lattice's part, above all where the spins are disordered. In our test at 300 K, MnF₂, MnO and MnTe, and NiO and Fe₂O₃ with a U, came out at 0.7 to 1.4 times their measured conductivities, but Cr₂O₃ at 3.4 times.", "The strongest bonds set the cubic forces' share, which says little of a loosely held atom.", "The carriers' medians are weighted by the heat that each mode carries, and that of the free path needn't be the product of the other two. These medians follow whichever modes still carry the heat, so more scattering can raise them.", "The carriers' speed along a direction is only its part that way, and the figures that name no direction are of the mean.", "Branches are counted from the lowest at each wavevector.", "The phonons' mesh has 378 wavevectors, and a listed mode's share of the heat is that of all its equivalent wavevectors together. The modes nearest Γ also stand for the longer waves that the mesh misses, so their shares, and those of the lowest frequencies, depend on the mesh. The four-phonon rates are sampled at random, so the lifetime and share of a mode that is scattered mostly that way can be far off.", "Tunnelling between branches is in the conductivity, and is left out of the shares of the heat and of the medians.", "The heat capacity and the diffusivity too are the vibrations' alone.", "Wavevectors q are in the reciprocal axes of the conventional cell.", "The remaining notes are on the crystal's structure and ground state.", "In our tests on oxides of divalent Mn or Ni, the gap in r²SCAN with a U was mostly too narrow, by up to 1.8 eV.", "r²SCAN+U can choose the wrong magnetic order, or give one to a crystal that really has none."], "caution": "Some of these results are doubtful; see the notes after them.", "values": {"conductivity_W_per_m_K": 1.4, "conductivity_by_axis_W_per_m_K": {"a": 1.1, "b": 1.6, "c": 1.6}, "principal_conductivities_W_per_m_K": [0.72, 1.6, 1.8], "isotopically_pure_conductivity_W_per_m_K": 1.4, "conductivity_in_100_nm_grains_W_per_m_K": 1.2, "conductivity_by_axis_within_one_100_nm_grain_W_per_m_K": {"a": 0.89, "b": 1.5, "c": 1.3}, "frequency_below_which_heat_is_carried_in_100_nm_grains_cm-1": {"50%": 51, "90%": 216}, "percent_of_heat_by_the_lowest_three_branches_in_100_nm_grains": 40, "lattice_thermal_diffusivity_mm2_per_s": 0.68, "isochoric_heat_capacity_MJ_per_m3_K": 2.01, "heat_carriers": {"median_free_path_nm": 9.3, "median_speed_km_per_s": 2.0, "median_lifetime_ps": 4.3, "percent_of_heat_capacity_that_carries_half_the_heat": 0.97}, "heat_carriers_along_the_best_direction": {"median_speed_km_per_s": 2.0, "median_lifetime_ps": 5.3, "percent_of_heat_capacity_that_carries_half_the_heat": 0.32}, "heat_carriers_along_the_worst_direction": {"median_speed_km_per_s": 1.3, "median_lifetime_ps": 4.3, "percent_of_heat_capacity_that_carries_half_the_heat": 0.51}, "frequency_below_which_heat_is_carried_cm-1": {"50%": 44, "90%": 186}, "percent_of_heat_by_frequency_cm-1": {"0 to 50": 57, "50 to 100": 22, "100 to 150": 6, "150 to 200": 6, "200 to 250": 2, "250 to 300": 2, "over 300": 5}, "percent_of_heat_by_branch": {"1": 12, "2": 20, "3": 14, "4": 11, "5": 9, "6": 3, "7 to 60": 31}, "modes_that_carry_the_most_heat": [{"branch": 4, "at": "q = (0, 0, 1/3)", "equivalent_wavevectors": 2, "frequency_cm-1": 33, "speed_km_per_s": 4.5, "lifetime_ps": 13, "percent_of_heat": 3.6}, {"branch": 3, "at": "q = (1/7, 0, 0)", "equivalent_wavevectors": 2, "frequency_cm-1": 23, "speed_km_per_s": 4.2, "lifetime_ps": 17, "percent_of_heat": 3.1}, {"branch": 3, "at": "q = (1/7, 1/9, 0)", "equivalent_wavevectors": 4, "frequency_cm-1": 37, "speed_km_per_s": 4.1, "lifetime_ps": 8.0, "percent_of_heat": 2.8}, {"branch": 2, "at": "q = (1/7, 0, 0)", "equivalent_wavevectors": 2, "frequency_cm-1": 13, "speed_km_per_s": 2.1, "lifetime_ps": 51, "percent_of_heat": 2.4}, {"branch": 2, "at": "q = (0, 1/9, 0)", "equivalent_wavevectors": 2, "frequency_cm-1": 21, "speed_km_per_s": 2.8, "lifetime_ps": 20, "percent_of_heat": 2.0}, {"branch": 5, "at": "q = (0, 1/9, 1/3)", "equivalent_wavevectors": 4, "frequency_cm-1": 46, "speed_km_per_s": 4.2, "lifetime_ps": 5.3, "percent_of_heat": 2.0}, {"branch": 2, "at": "q = (0, 0, 1/3)", "equivalent_wavevectors": 2, "frequency_cm-1": 19, "speed_km_per_s": 2.6, "lifetime_ps": 21, "percent_of_heat": 1.9}, {"branch": 1, "at": "q = (0, 1/9, 0)", "equivalent_wavevectors": 2, "frequency_cm-1": 15, "speed_km_per_s": 2.0, "lifetime_ps": 35, "percent_of_heat": 1.9}], "heat_capacity_weighted_anharmonic_linewidth_percent_of_frequency": 4.5, "cubic_forces_at_classical_thermal_displacements_percent_of_harmonic": 17, "four_phonon_percent_of_heat_carrying_phonons_scattering": 21, "tunnelling_percent_of_conductivity": 24}, "structure": {"cell": {"a": 7.824, "b": 5.202, "c": 15.921, "beta": 97.52}, "sites": [["Ba", "4e", 0, 0.0185, 0.25], ["Ni", "4a", 0, 0, 0], ["Se", "8f", 0.1619, 0.4965, 0.4104], ["O", "8f", 0.0676, 0.209, 0.906], ["O", "8f", 0.0062, 0.2949, 0.0811], ["O", "8f", 0.189, 0.4592, 0.3084]], "relaxed_in": "r²SCAN+U (U = 2.4 eV on Ni)", "starting_structure": "a calculated one from the Open Quantum Materials Database"}, "ground_state": {"method": "r²SCAN+U", "program": "dft", "energy_above_hull_meV_per_atom": 68, "magnetic_order": "ferromagnetic", "kind_of_order_is_decided_in_this_method": false}, "notes_on_the_results": {"notes": ["Those differ slightly, which adds to the error of any difference between the runs, and can by itself fail a check.", "The direction of the lowest principal value lies 27° from the normal to b and c.", "The conductivity would be 24% higher without four-phonon scattering, and unchanged in the relaxation-time approximation.", "Our own correction for the longest sound waves, which phono3py's mesh samples poorly, gives 11% of the conductivity.", "The grains' walls are taken to scatter every phonon. The conductivity in grains includes 0.33 W/(m K) of tunnelling, which was calculated again with the walls' scattering added to the modes' widths. The values by axis within one grain include tunnelling.", "Tunnelling isn't calculated again for the mean values without four-phonon scattering and with one isotope of each element, but is held at 0.33 W/(m K).", "By the fitted force constants, the lowest optical mode at Γ is 36 cm⁻¹, moving the atoms mostly along a, with 56% of its kinetic energy on Ba, 25% on Se and 19% on O; and the lowest mode of the waves that double the cell, at q = (0, 0, 1/2), is 20 cm⁻¹, moving the atoms mostly along a, with 35% of its kinetic energy on Ba, 33% on Se, 20% on O and 12% on Ni. Under 40 cm⁻¹ the fit can be off by tens of cm⁻¹, and can hide a weak instability. A mode can be low because its atoms are heavy, so these shares needn't show which atom is held most loosely.", "At 300 K its phonons are strongly damped. Heat then also shifts their frequencies, which is left out, and can change the value by a third or more.", "A separate calculation of its harmonic spectrum, by frozen waves, found no imaginary mode at its own wavevectors.", "The remaining notes are on the crystal's structure and ground state.", "The crystal lies 68 meV per atom above another structure of this formula, one built by analogy with a form of BaCoSe₂O₆, in space group Pnma.", "The magnetic order is undecided, since the lowest states are too close to rank with confidence."]}, "run_times": {"this_property": ["Drawing of randomly displaced supercells: 3 s on 4 vCPUs (Intel Xeon).", "r²SCAN+U single point, 74 runs (spin-polarised): from 11 s (60 atoms, 3 k-points) to 3.6 min (100 atoms, 2×2×2 k-mesh) on 16 vCPUs, summing to 48 min.", "PBEsol+U single point, 6 runs (20 atoms, spin-polarised): from 11 s (16 k-points, light settings) to 33 s (30 k-points) on 4 vCPUs (Intel Xeon), summing to 2.2 min.", "PBEsol+U single point (20 atoms, 128 k-points, spin-polarised): 11 s on 16 vCPUs (AMD EPYC).", "PBEsol+U search for the lowest filling of the orbitals, 2 runs (20 atoms, 9 k-points, spin-polarised, light settings): 24 s to 2.4 min each on 4 vCPUs (Intel Xeon).", "PBEsol+U single point, 2 runs (20 atoms, spin-polarised): 99 s (16 k-points, light settings) and 5.2 min (30 k-points) on 4 vCPUs (Intel Xeon).", "PBEsol+U relaxation (20 atoms, 30 k-points, spin-polarised, 7 steps): 13 s on 16 vCPUs (AMD EPYC).", "PBEsol+U single point with band energies, 2 runs (20 atoms, 128 k-points, spin-polarised): 10 s (bands at 5 k-points) and 18 s (bands at 78 k-points) on 16 vCPUs (AMD EPYC).", "PBEsol+U DFPT permittivity and Born charges with their ground state (20 atoms, 48 k-points, further k-points of its own for the field's response, spin-polarised): 2.0 min on 16 vCPUs (AMD EPYC).", "phono3py and FourPhonon, phonon Boltzmann transport with three-phonon scattering and randomly sampled four-phonon processes, after a fit of force constants to given forces (20 atoms, 378 three-phonon q-points): 7.5 min on 16 vCPUs (Intel Xeon).", "Together these used 16 vCPU-hours."]}}